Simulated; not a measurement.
{"title": "an adsorbed RuF₃ taking F from the terrace, and leaving as RuF₄, on Ru(0001) with 1 F on the cell's terrace", "sort": "a metal adatom's uptake of a ligand, and its desorption", "process": "chemical etching, by neutral molecules or atoms in a vacuum, with no ions, light or solvent", "equation": "*RuF₃ + *F → RuF₄(g)", "notation": "A star marks an atom or group that is bound to the metal, and (g) one molecule in the gas. The adatom is written with every ligand that touches it, whether or not that also touches the terrace.", "surface": "Ru(0001), with one Ru adatom as *RuF₃, and 1 further F on the terrace in each cell (1.0 per nm²). A learned potential relaxed 240 arrangements, and DFT 3 of the lowest that have just those ligands on the adatom, a further F near it and a whole terrace. The lowest that kept those ligands and the terrace in DFT began the search for paths. But the energies count from a form that r²SCAN+rVV10 puts about 0.06 eV lower. It came from a later check, which compared the minima that DFT had already met with any new ones that a learned potential proposed and DFT relaxed, with the further F at any distance. Another may be lower still.", "series": [{"series": "A metal's adatom takes a ligand from the terrace and desorbs (the element that it takes: F; the atoms of that element that it already has: 3; its other ligands, which are O atoms: 0; the atoms of that element on the cell's terrace: 1)", "what_changes": "the metal and its face", "here": "Ru on Ru(0001)"}, {"series": "A metal's adatom takes a ligand from the terrace and desorbs (the metal and its face: Ru on Ru(0001); the atoms of that element that it already has: 3; its other ligands, which are O atoms: 0; the atoms of that element on the cell's terrace: 1)", "what_changes": "the element that it takes", "here": "F"}, {"series": "A metal's adatom takes a ligand from the terrace and desorbs (the metal and its face: Ru on Ru(0001); the element that it takes: F; its other ligands, which are O atoms: 0; the atoms of that element on the cell's terrace: 1)", "what_changes": "the atoms of that element that it already has", "here": 3}, {"series": "A metal's adatom takes a ligand from the terrace and desorbs (the metal and its face: Ru on Ru(0001); the element that it takes: F; the atoms of that element that it already has: 3; its other ligands, which are O atoms: 0)", "what_changes": "the atoms of that element on the cell's terrace", "here": 1}], "method": {"slab": "The slab was cut from the bulk crystal, with 4 atomic layers. The lowest 2 are held at the bulk's places. For this record DFT relaxed all but the 32 held atoms of the slab's 69 (Ru₆₅F₄), in a periodic cell of 10.79 by 10.79 Å at 120° (1.01 nm²) that is 22.5 Å high.", "dft": "Plane-wave PAW DFT, with a cutoff of 570 eV (around which the plane waves fade out), a 3×3 mesh of k-points shifted from Γ by 0.5 and 0.5 of a step, Gaussian smearing of 0.2 eV and a dipole correction. Each gas is one molecule in a box, at the same cutoff. Structures were converged on r²SCAN+rVV10's own forces, to 0.03 eV/Å unless a doubt says otherwise, by our optimiser, in which a learned potential only chooses the next point. Each energy is then a single point with a search for lower electronic states, magnetic ones included. The values in rev-vdW-DF2 and RPBE are such single points on r²SCAN+rVV10's structures, and not those methods' own minima or saddles. RPBE has no dispersion term, so can put a state that dispersion binds, as it does a large adsorbed molecule, far too high.", "search": "Paths were searched with the potential PET-MAD (PET-MAD-S 1.6, learned from r²SCAN without spin), with D3(BJ) added. From 2 choices of reacting atoms it relaxed 95 poses with the bonds half made, tried to climb from 1 of them to saddles, and drove the bonds from 10 other starts, and found 9 paths, repeats included. The choices were of these sorts: with F pulled along the terrace; with F pulled off the terrace. 3 of the lowest paths were then tried in DFT. The record gives the lowest, preferring those without side reactions. Each saddle has a negative curvature in DFT, and was followed down on both sides. A lower path, or another reaction altogether, may exist. Beside those counts, a second search from 21 new starts, with another learned potential, offered DFT one further path. A further search with the first potential set a terrace's F down all around the group, and pulled it in from 6 places where it came to rest. That gave no path, or none that looked clearly better, for DFT to follow. The path leaves out a move of over 1 Å on the terrace. So a learned potential tried 272 hops, turns and uptakes, in search of a whole route, with any minima that the terrace's symmetry or an exchange of like atoms relates taken as one. DFT sized 1 route, by a few steps of relaxation at new minima, and across the proposed modes of new saddles.", "zero_point_terms": "They are harmonic, from the vibrations of 10 atoms at and around the reacting bonds, with all the others held.", "warnings": "The optimiser's points go through the program's interface for dynamics, which can warn of a trajectory's energy whenever the search jumps to an unrelated structure. A real change of electronic state at a given structure shows against its single point, and is then listed as a doubt."}, "known_errors": ["This sort of step hasn't been checked against measurements. In a related check of 14 measured bonds of H, O, Cl and I atoms to metals, r²SCAN+rVV10 overbound by a mean 12% (28% in the four with a halogen), where RPBE erred by 5%.", "In 25 such steps whose site and path were searched again, from other seeds and harder, the barrier moved by a mean 0.09 eV (16%). It fell by 0.1 to 0.2 eV in four, and rose by 0.1 to 0.5 eV in six. ", "Energies are electronic ones, extrapolated to no smearing, with no zero-point, thermal or entropy terms and no spin–orbit coupling. They hold for this slab and coverage, and the slab's size wasn't varied for this case.", "The adatom stands for one that a step edge, an ion or earlier etching has supplied, and the cost of making it isn't included. Real metals often etch through a thicker reacted layer, or as dimers and trimers, which weren't calculated."], "doubts": ["The leaving molecule has an open shell, for which semilocal DFT without spin–orbit coupling is less sure. That bears only on the energies to the gas.", "Some of these results are doubtful; see the notes after them."], "reacting_bonds": {"mechanism_searched": "The adatom binds one more F, which may also stay bound to the terrace. The path ends at the adsorbed RuF₄, if that has a minimum, and the desorption is then given only as an energy.", "bonds_to_form": ["Ru65–F69"], "bonds_free_to_break_or_stay": ["Ru60–F69", "Ru56–F69"]}, "outcome": "One saddle was found on the path. The step's largest rise is from the surface before the step to the products apart. The barrier counts from before a move of 4.7 Å to the path's start, whose own saddle wasn't located. At the path's end the new ligand is on 1 terrace atom.", "values": [{"quantity": "barrier", "definition": "The energy of the saddle less that of the surface before the step. The path itself starts 0.22 eV above the latter, and no saddle between those two was converged.", "eV": {"r²SCAN+rVV10": 0.69, "rev-vdW-DF2": 0.69, "RPBE": 0.65}, "agreement": "The slab's 2 methods with dispersion span 0.00 eV, or 0% of r²SCAN+rVV10's value.", "zero_point_term_to_add_eV": {"r²SCAN+rVV10": -0.01}}, {"quantity": "reverse barrier", "definition": "The energy of the saddle less that of the path's end.", "eV": {"r²SCAN+rVV10": 0.13, "rev-vdW-DF2": 0.09, "RPBE": 0.1}, "agreement": "The slab's 2 methods with dispersion span 0.04 eV, or 31% of r²SCAN+rVV10's value.", "zero_point_term_to_add_eV": {"r²SCAN+rVV10": -0.01}}, {"quantity": "largest rise", "definition": "Each method's own largest rise from one state to a later one, between the reactants and the products, among the states that it calculated. In r²SCAN+rVV10 it's from the surface before the step to the products apart.", "eV": {"r²SCAN+rVV10": 4.61, "rev-vdW-DF2": 4.53, "RPBE": 2.97}, "agreement": "The slab's 2 methods with dispersion span 0.08 eV, or 2% of r²SCAN+rVV10's value.", "zero_point_term_to_add_eV": {"r²SCAN+rVV10": -0.03}}, {"quantity": "reaction energy", "definition": "The energy of the products apart less that of the surface before the step. It's negative where the step releases energy. The surface after was relaxed from this path's end, and may not be in its lowest form.", "eV": {"r²SCAN+rVV10": 4.61, "rev-vdW-DF2": 4.53, "RPBE": 2.97}, "agreement": "The slab's 2 methods with dispersion agree on the sign, and span 0.08 eV, or 2% of r²SCAN+rVV10's value. RPBE, without dispersion, has the same sign as r²SCAN+rVV10.", "zero_point_term_to_add_eV": {"r²SCAN+rVV10": -0.03}}, {"quantity": "reaction energy before anything leaves", "definition": "The energy of the path's end less that of the surface before the step. The path's end may not be the adsorbed product's lowest form.", "eV": {"r²SCAN+rVV10": 0.56, "rev-vdW-DF2": 0.6, "RPBE": 0.55}, "agreement": "The slab's 2 methods with dispersion agree on the sign, and span 0.04 eV, or 7% of r²SCAN+rVV10's value. RPBE, without dispersion, has the same sign as r²SCAN+rVV10.", "zero_point_term_to_add_eV": {"r²SCAN+rVV10": 0.0}}, {"quantity": "desorption energy of what leaves", "definition": "The energy of the products apart less that of the path's end. It includes the surface's relaxation afterwards, and no barrier to it was searched for. The path's end may not be the adsorbed product's lowest form.", "eV": {"r²SCAN+rVV10": 4.05, "rev-vdW-DF2": 3.93, "RPBE": 2.42}, "agreement": "The slab's 2 methods with dispersion agree on the sign, and span 0.12 eV, or 3% of r²SCAN+rVV10's value. RPBE, without dispersion, has the same sign as r²SCAN+rVV10.", "zero_point_term_to_add_eV": {"r²SCAN+rVV10": -0.02}}, {"quantity": "reaction energy to the lowest adsorbed product found", "definition": "The energy of the lowest adsorbed product found, less that of the surface before the step. It came from a later check, which compared the minima that DFT had already met with any new ones that a learned potential proposed and DFT relaxed. No path to it is given. In it the adatom is on 1 terrace atom, and has F at 2.04 Å (on 1 terrace atom), F at 2.04 Å (on 1 terrace atom), F at 2.05 Å (on 1 terrace atom) and F at 2.05 Å (on 1 terrace atom). r²SCAN+rVV10 chose that product, and in RPBE the path's end is lower.", "eV": {"r²SCAN+rVV10": 0.37, "rev-vdW-DF2": 0.52}}, {"quantity": "desorption energy from the lowest adsorbed product found", "definition": "The energy of the products apart less that of this adsorbed product. No barrier to it was searched for. r²SCAN+rVV10 chose that product, and in RPBE the path's end is lower.", "eV": {"r²SCAN+rVV10": 4.24, "rev-vdW-DF2": 4.02, "RPBE": 2.33}, "agreement": "The slab's 2 methods with dispersion agree on the sign, and span 0.22 eV, or 5% of r²SCAN+rVV10's value. RPBE, without dispersion, has the same sign as r²SCAN+rVV10."}], "rate_constants": {"about": "log₁₀ of rates in s⁻¹ over one saddle at one site, by harmonic transition-state theory. Each takes its method's energies, and r²SCAN+rVV10's quantum vibrations of the atoms that the zero-point terms cover, with those under 50 cm⁻¹ raised to that. The spread is that of the methods with dispersion. It isn't the whole error, since tunnelling, other paths, anharmonic motion and the other atoms' entropy are left out. None is given where a barrier is too low for the theory, or from a molecule that the method binds by under 3kT. They haven't been checked against measurements, and aren't rates of growth or etching.", "tables": [{"of": "From the surface before the step over the saddle. The products lie above this saddle, so the whole step can be far slower.", "rates": [{"celsius": 25, "log10_per_second": {"r²SCAN+rVV10": 0.9, "rev-vdW-DF2": 1.0, "RPBE": 1.6}, "spread_in_decades": 0.1}, {"celsius": 250, "log10_per_second": {"r²SCAN+rVV10": 6.0, "rev-vdW-DF2": 6.0, "RPBE": 6.4}, "spread_in_decades": 0.0}, {"celsius": 600, "log10_per_second": {"r²SCAN+rVV10": 8.6, "rev-vdW-DF2": 8.7, "RPBE": 8.9}, "spread_in_decades": 0.1}]}, {"of": "Backwards from the path's end over the saddle.", "rates": [{"celsius": 25, "log10_per_second": {"r²SCAN+rVV10": 10.0, "rev-vdW-DF2": 10.7, "RPBE": 10.5}, "spread_in_decades": 0.7}, {"celsius": 250, "log10_per_second": {"r²SCAN+rVV10": 10.9, "rev-vdW-DF2": 11.4, "RPBE": 11.2}, "spread_in_decades": 0.5}, {"celsius": 600, "log10_per_second": {"r²SCAN+rVV10": 11.4, "rev-vdW-DF2": 11.7, "RPBE": 11.6}, "spread_in_decades": 0.3}]}]}, "states": {"about": "All of these are r²SCAN+rVV10's, unless a key names another method. An atom's number is its place in the cell, and a bonded neighbour is any atom within about 1.3 times the sum of the covalent radii, which at a saddle can be a mere contact. Energies count from the surface before the step, with any arriving gas far away. An imaginary wavenumber is from DFT's curvature along a direction that the optimiser's model gave, so its size is a lower limit. Atoms' moments are Hirshfeld's. Where a molecule has no bound empty level, its LUMO is a state of its box. A d band's centre is taken from 10 eV below the Fermi level to 5 eV above. The dipole is the whole cell's, and is positive where its positive end is on top.", "in_order": [{"state": "the surface before the step", "is": "a minimum", "energy_eV": 0.0, "lengths_Å": {"Ru65–F69": 4.44, "Ru60–F69": 4.42, "Ru56–F69": 3.56}, "bonded_neighbours_Å": {"Ru56": "9 Ru at 2.55 to 2.72", "Ru60": "9 Ru at 2.57 to 2.71", "Ru65": "F66 1.86, F67 2.00, F68 2.08, Ru59 2.38, Ru58 2.39, Ru54 2.75", "F69": "Ru55 2.22, Ru50 2.23, Ru51 2.27"}, "bader_charges_e": {"Ru56": -0.03, "Ru60": -0.04, "Ru65": 0.97, "F69": -0.65}, "work_function_eV": 6.16, "d_band_centres_from_the_fermi_level_eV": {"Ru56": -1.68, "Ru60": -1.69, "Ru65": -1.55}, "dipole_e_Å": -0.57}, {"state": "the path's start", "is": "a minimum", "energy_eV": 0.22, "lengths_Å": {"Ru65–F69": 3.26, "Ru60–F69": 2.21, "Ru56–F69": 4.43}, "other_bonds_since_the_reactants": "Ru59–F69 and Ru64–F69 formed, and Ru50–F69, Ru51–F69 and Ru55–F69 parted"}, {"state": "the saddle", "is": "a saddle", "energy_eV": 0.69, "lengths_Å": {"Ru65–F69": 2.12, "Ru60–F69": 3.06, "Ru56–F69": 4.64}, "angles_deg": {"Ru60–F69–Ru65": 135, "Ru56–F69–Ru65": 138}, "imaginary_wavenumber_per_cm": 91, "bonded_neighbours_Å": {"Ru56": "9 Ru at 2.56 to 2.70", "Ru60": "9 Ru at 2.54 to 2.72", "Ru65": "F66 1.87, F67 2.01, F68 2.06, F69 2.12, Ru58 2.27, Ru59 2.63, Ru54 2.89", "F69": "Ru59 2.07, Ru65 2.12"}, "bader_charges_e": {"Ru56": -0.05, "Ru60": 0.0, "Ru65": 1.26}, "moments_muB": {"cell": 0.51, "Ru56": -0.01, "Ru60": -0.02, "Ru65": 0.54, "F69": 0.03}, "work_function_eV": 6.11, "dipole_e_Å": -0.53, "other_bonds_since_the_reactants": "Ru59–F69 formed, and Ru50–F69, Ru51–F69 and Ru55–F69 parted"}, {"state": "the path's end", "is": "a minimum", "energy_eV": 0.56, "lengths_Å": {"Ru65–F69": 2.0, "Ru60–F69": 3.33, "Ru56–F69": 4.98}, "bonded_neighbours_Å": {"Ru56": "9 Ru at 2.56 to 2.70", "Ru60": "9 Ru at 2.54 to 2.72", "Ru65": "F66 1.87, F69 2.00, F67 2.03, F68 2.04, Ru58 2.27, Ru59 2.87", "F69": "Ru65 2.00, Ru59 2.07"}, "bader_charges_e": {"Ru56": -0.05, "Ru60": -0.02, "Ru65": 1.32, "F69": -0.63}, "moments_muB": {"cell": 0.66, "Ru56": 0.0, "Ru60": 0.0, "Ru65": 0.43, "F69": 0.01}, "work_function_eV": 5.78, "dipole_e_Å": -0.35, "other_bonds_since_the_reactants": "Ru59–F69 formed, and Ru50–F69, Ru51–F69, Ru55–F69 and Ru59–Ru65 parted"}, {"state": "the surface after the step", "is": "a minimum", "bonded_neighbours_Å": {"Ru56": "9 Ru at 2.57 to 2.70", "Ru60": "9 Ru at 2.57 to 2.70"}, "bader_charges_e": {"Ru56": -0.06, "Ru60": -0.06}, "work_function_eV": 5.15, "dipole_e_Å": 0.02}, {"state": "the leaving gas", "is": "a molecule of RuF₄", "lengths_Å": {"Ru65–F69": 1.85}, "bonded_neighbours_Å": {"Ru65": "F68 1.85, F66 1.85, F67 1.85, F69 1.85", "F69": "Ru65 1.85"}, "bader_charges_e": {"Ru65": 2.17, "F69": -0.54}, "moments_muB": {"molecule": 4.0, "Ru65": 3.05, "F66": 0.24, "F67": 0.24, "F68": 0.24}, "homo_lumo_gap_eV": {"r²SCAN+rVV10": 1.55}}]}, "structures": {"about": "Positions in Å of the reacting groups and the atoms that hold them, with the vacuum along +z. The minima and saddles are r²SCAN+rVV10's. The slab is periodic in its plane, so two bonded atoms may be printed a cell apart.", "the path's start": "Ru54 2.64 3.08 12.37; Ru56 5.39 -1.56 12.30; Ru58 5.49 3.02 12.35; Ru59 4.01 5.57 12.33; Ru60 2.71 7.78 12.30; Ru63 6.74 5.44 12.33; Ru64 5.36 7.81 12.30; Ru65 4.46 3.97 14.19; F66 4.72 3.87 16.03; F67 2.79 2.89 14.44; F68 6.16 5.16 14.30; F69 4.05 7.19 13.95", "the saddle": "Ru54 2.65 3.09 12.37; Ru56 5.40 -1.56 12.30; Ru58 5.48 3.04 12.35; Ru59 4.01 5.57 12.34; Ru60 2.67 7.81 12.29; Ru63 6.74 5.46 12.33; Ru64 5.39 7.82 12.29; Ru65 4.66 3.91 14.28; F66 5.21 3.23 15.93; F67 2.91 2.93 14.44; F68 6.34 5.09 14.36; F69 3.63 5.76 14.36", "the path's end": "Ru54 2.66 3.08 12.36; Ru56 5.40 -1.56 12.30; Ru58 5.44 3.09 12.33; Ru59 4.01 5.53 12.32; Ru60 2.68 7.81 12.29; Ru63 6.77 5.46 12.35; Ru64 5.40 7.83 12.30; Ru65 4.96 3.83 14.43; F66 5.74 2.53 15.53; F67 3.15 2.91 14.43; F68 6.65 4.97 14.42; F69 3.94 5.55 14.39"}, "notes_on_the_results": {"doubts": ["The single point of the lowest adsorbed product has a force of 0.17 eV/Å, where the run that made its structure had 0.01. That run had no spin, and the single point has moments.", "The single point of the saddle has a force of 0.23 eV/Å, where the run that made its structure had 0.03. That run had no spin, and the single point has moments.", "The single point of the path's end has a force of 0.25 eV/Å, where the run that made its structure had 0.02. That run had no spin, and the single point has moments."]}, "run_times": ["search for an adatom's site with the learned potential PET-MAD and D3(BJ), 2 runs (69 atoms): 919 to 938 s each on 16 vCPUs (AMD EPYC).", "r²SCAN+rVV10 relaxation, with the learned potential PET-MAD choosing the steps, 10 runs (64 to 69 atoms): 131 to 787 s each on 16 vCPUs (AMD EPYC, AMD EPYC 9755).", "r²SCAN+rVV10 single point, with a search for lower electronic states, 13 runs (64 to 69 atoms): 669 to 1,803 s each on 16 vCPUs (AMD EPYC, AMD EPYC 9755, Intel Xeon).", "r²SCAN+rVV10 relaxations of a molecule in the DFT code, from several shapes and spins (5 atoms): 1,637 s on 8 vCPUs (AMD EPYC).", "search for the step's paths with the learned potential PET-MAD and D3(BJ) (69 atoms): 833 s on 16 vCPUs (AMD EPYC).", "starts for a second search with the learned potential PET-MAD and D3(BJ) (69 atoms): 427 s on 8 vCPUs (AMD EPYC).", "searches for saddles and their ends with a learned potential, and not DFT, 6 runs (69 atoms): 24 to 129 s each on one shared H100.", "single points on a second search's paths with the learned potential PET-MAD and D3(BJ) (69 atoms): 29 s on 4 vCPUs (AMD EPYC).", "r²SCAN+rVV10 search for saddles and their ends in the DFT code, with the learned potential PET-MAD choosing the steps (69 atoms): 2,144 s on 16 vCPUs (AMD EPYC).", "r²SCAN+rVV10 relaxation of a molecule in the DFT code, with the learned potential PET-MAD choosing the steps, 2 runs (5 atoms): 95 to 150 s each on 8 vCPUs (AMD EPYC).", "r²SCAN+rVV10 single point of a molecule in the DFT code, with a search for lower electronic states, 2 runs (5 atoms): 27 to 41 s each on 8 vCPUs (AMD EPYC).", "rev-vdW-DF2 single point of a molecule in the DFT code, with a search for lower electronic states (5 atoms): 28 s on 8 vCPUs (AMD EPYC).", "RPBE single point of a molecule in the DFT code, with a search for lower electronic states (5 atoms): 23 s on 8 vCPUs (AMD EPYC).", "rev-vdW-DF2 single point, with a search for lower electronic states, 2 runs (69 atoms): 559 to 598 s each on 16 vCPUs (AMD EPYC 9755).", "RPBE single point, with a search for lower electronic states, 2 runs (69 atoms): 493 to 593 s each on 16 vCPUs (AMD EPYC 9755).", "rev-vdW-DF2 single points on 3 structures in the DFT code, with a search for lower electronic states (69 atoms): 1,466 s on 16 vCPUs (Intel Xeon).", "RPBE single points on 3 structures in the DFT code, with a search for lower electronic states (69 atoms): 1,125 s on 16 vCPUs (AMD EPYC).", "r²SCAN+rVV10 force constants by finite differences in the DFT code, 4 runs (64 to 69 atoms): 968 to 3,457 s each on 16 vCPUs (AMD EPYC, AMD EPYC 9755, Intel Xeon).", "r²SCAN+rVV10 force constants by finite differences in the DFT code (5 atoms): 294 s on 8 vCPUs (AMD EPYC).", "search for paths from an adatom's other sides with the learned potential PET-MAD and D3(BJ) (69 atoms): 1,600 s on 16 vCPUs (AMD EPYC).", "relaxations with a learned potential, and not DFT (69 atoms): 2 s on one shared H100.", "r²SCAN+rVV10 rough relaxation of a proposed saddle across its mode in the DFT code, with the learned potential PET-MAD choosing the steps, 3 runs (69 atoms): 201 to 212 s each on 16 vCPUs (AMD EPYC 9755).", "r²SCAN+rVV10 rough relaxation of a proposed minimum in the DFT code, with the learned potential PET-MAD choosing the steps, 2 runs (69 atoms): 216 to 288 s each on 16 vCPUs (AMD EPYC 9755)."]}